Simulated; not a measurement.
{"material": "amorphous SiO₂/largely crystalline HfO₂ with an oxide layer of 75% B and 25% Ag", "family": "dipole layers between amorphous silica and largely crystalline hafnia", "design": {"dopant": "Ag", "codopant": "B", "share": 75}, "added_cations_1e14_per_cm2": {"Ag": 1.81, "B": 5.44}, "method": "Learned potentials made this structure. NEP89 quenched the two films, and PET-MAD relaxed them, and then, with every mass set to 25 u, melted the middle of the stack at 5000 K, held it at 3200 K for 4.5 ps, cooled it to 1400 K in 9 ps and then to 100 K, and relaxed it. r²SCAN at 500 eV (PAW, Γ point, dipole correction) then relaxed it for up to 12 steps, towards 0.12 eV/Å. Atoms tagged 0 stayed where the potentials put them, and those tagged 2 moved as one body. The undoped stacks' and crystalline oxides' values were calculated beforehand in the DFT code, with the same PAW files. A threshold shift is the vacuum step of a blank, which is the same stack with a layer of HfO₂, less this stack's.", "check_against_measurements": "This method missed its check: for six elements, differences between mean shifts were 0.32 V off, where 0.25 was allowed and predicting no change gives 0.44. That supports a large change's direction, and not its size. The other quantities are unchecked. No measured shift was compared for Ag. No measured shift was compared for B.", "limits": "There is no silicon channel, gate metal or fixed charge, and the layer was put at the interface by hand. The potentials have no explicit long-range electrostatics. PET-MAD's energies favour large dipoles more than r²SCAN's do, so it probably exaggerates differences between layers. The slab's free faces can set its gap. The melt's height is fixed by an assumed volume for each oxide, which the added thickness mostly repeats.", "note": "This is one small glass. Its step scatters from glass to glass by 0.6 to 1.2 V, depending on the layer, so only the mean of many is a prediction. A state's shares are as the DFT code divides it among the atoms, and another division would give other shares.", "zero_of_the_shifts": "The blank only adds HfO₂ to HfO₂, which should shift nothing, yet its vacuum step lies 0.26 ± 0.05 V from that of the stack with no layer, for an unknown cause. So the zero of these shifts is unsure by about that much, and those from the blank were mostly more negative than the measured ones.", "threshold_shift_of_all_cells_V": {"mean": -0.613, "standard_error": 0.095, "cells": 127, "mean_from_the_stack_with_no_layer": -0.352}, "r2SCAN": {"vacuum_step_hafnia_less_silica_eV": -1.653, "slab_gap_eV": 3.922, "highest_filled_state_shares": {"O": 0.41, "Si": 0.01, "Hf": 0.01, "Ag": 0.56, "B": 0.01}, "lowest_empty_state_shares": {"O": 0.44, "Si": 0.02, "Hf": 0.07, "Ag": 0.44, "B": 0.03}, "threshold_shift_V": 0.769, "largest_force_left_eV_per_angstrom": 0.091, "dopants": {"Ag": {"effective_coordination_number": 2.86, "oxygen_bond_angstrom": 2.36, "share_of_its_oxygens_on_Si": 0.33, "share_of_its_oxygens_on_Hf": 0.83}, "B": {"effective_coordination_number": 2.96, "oxygen_bond_angstrom": 1.371, "share_of_its_oxygens_on_Si": 0.11, "share_of_its_oxygens_on_Hf": 0.89}}, "Si_O_Si_bridges": 45, "oxygens_on_one_Si": 6, "O_O_bonds": 0}, "structure_from_the_learned_potentials": {"cell_angstrom": [10.5, 10.5, 29.0], "elements": "O Si O O O O Si O O O Si O O Si O O Si Si Si O O Si O O O Si Si O Si O O O Si O O Si Si O O Si O Si O Si O O O O Si Si O O Si O O Si O O Si O O O O O O O Si O O O Si O O O Hf O O O O O Hf O O Hf O O Hf O O O Hf O O O Hf O O O Hf O Hf O O O O O O O O O O O Hf O O Hf Hf Hf O O Hf O O Hf Hf Hf Hf Hf Hf Hf O O O Hf Hf Hf O O O O O O Hf O O Ag B Ag B O O O O B O B B O B O O O", "tags": "010010001011001101110100101100110100100110001000000100100001011101101111112212221112112212212112212111222112122222112122222121222111111121111212111111111111111111", "positions_angstrom": [[7.891, 5.193, 6.622], [9.353, 1.871, 10.793], [6.822, 0.282, 8.351], [1.609, 0.13, 8.302], [1.872, 1.662, 10.571], [0.536, 1.276, 6.18], [8.693, 3.921, 7.286], [8.406, 7.182, 8.323], [4.478, 8.133, 12.444], [0.491, 7.145, 8.215], [8.971, 4.649, 10.383], [7.861, 1.783, 10.162], [2.058, 3.404, 5.672], [9.74, 7.282, 9.262], [9.827, 6.013, 10.323], [7.153, 9.146, 10.206], [4.563, 2.6, 8.56], [3.59, 7.274, 13.535], [3.541, 5.091, 11.738], [7.446, 4.743, 10.905], [5.439, 8.671, 8.055], [9.481, 10.325, 13.225], [3.94, 5.146, 5.533], [1.858, 6.798, 5.942], [3.255, 5.32, 10.171], [4.308, 0.776, 6.232], [6.358, 5.913, 11.091], [9.654, 1.004, 12.124], [6.03, 9.64, 9.205], [7.02, 7.79, 6.149], [5.159, 5.271, 12.009], [2.557, 9.691, 11.834], [7.302, 1.797, 8.618], [9.532, 8.448, 10.348], [4.41, 7.724, 5.787], [0.564, 7.515, 6.619], [8.13, 8.439, 11.237], [9.622, 7.086, 5.991], [4.414, 2.258, 5.483], [3.162, 2.226, 11.36], [8.491, 9.208, 12.59], [1.221, 1.483, 9.104], [6.127, 2.892, 8.658], [3.434, 6.524, 6.269], [2.913, 3.663, 12.109], [3.928, 3.719, 7.606], [5.436, 10.142, 5.874], [4.317, 1.161, 7.823], [8.194, 6.815, 6.742], [3.628, 3.622, 6.017], [8.135, 2.38, 7.334], [2.485, 8.188, 14.283], [0.884, 2.815, 6.601], [3.536, 6.479, 7.879], [10.164, 1.37, 9.482], [1.424, 10.497, 6.68], [8.848, 4.271, 8.846], [2.868, 0.084, 5.944], [5.616, 8.594, 6.438], [9.689, 3.426, 11.174], [0.703, 9.109, 6.361], [7.313, 7.1, 11.672], [2.783, 6.12, 12.724], [4.814, 9.953, 10.282], [10.112, 3.799, 6.512], [4.164, 2.522, 10.121], [3.972, 6.554, 9.402], [1.507, 2.741, 8.117], [5.58, 6.413, 9.731], [0.397, 9.657, 13.722], [3.805, 8.979, 11.151], [3.352, 7.886, 10.049], [1.835, 1.455, 14.984], [4.811, 8.211, 17.228], [10.172, 0.766, 21.988], [8.424, 10.15, 21.701], [10.199, 0.808, 19.881], [6.672, 9.828, 23.512], [8.423, 7.426, 21.509], [8.42, 2.176, 21.501], [5.302, 9.821, 16.26], [3.248, 5.143, 16.178], [6.772, 0.814, 19.861], [4.921, 8.68, 23.09], [7.154, 8.676, 18.953], [9.788, 8.658, 19.311], [1.421, 8.682, 23.093], [1.42, 4.903, 21.703], [2.973, 0.911, 19.708], [4.921, 10.15, 21.698], [8.421, 3.427, 23.087], [4.431, 3.306, 18.814], [8.422, 4.901, 21.701], [10.286, 4.688, 15.944], [8.365, 7.1, 19.401], [3.172, 2.135, 23.457], [3.176, 7.386, 23.466], [1.808, 9.915, 16.046], [6.671, 6.015, 21.992], [1.437, 1.395, 17.373], [6.955, 4.899, 16.673], [7.205, 9.697, 15.972], [4.919, 4.902, 21.702], [6.668, 7.387, 23.46], [6.67, 2.135, 23.455], [3.256, 6.518, 19.48], [1.65, 4.075, 18.613], [4.918, 7.427, 21.506], [4.392, 9.617, 19.34], [4.919, 2.176, 21.501], [10.168, 2.134, 23.46], [1.421, 10.151, 21.7], [3.171, 0.766, 21.986], [1.418, 7.429, 21.511], [0.888, 6.909, 17.494], [8.468, 10.326, 19.243], [8.423, 8.679, 23.092], [1.104, 7.7, 19.322], [3.17, 9.828, 23.513], [1.418, 2.178, 21.503], [4.92, 3.427, 23.087], [10.173, 9.826, 23.516], [10.169, 7.384, 23.469], [10.454, 5.054, 17.883], [10.171, 6.017, 21.995], [1.053, 2.092, 19.131], [1.42, 3.429, 23.089], [6.673, 0.764, 21.985], [3.17, 6.017, 21.994], [0.621, 8.318, 15.38], [10.242, 6.093, 19.814], [8.588, 1.078, 17.751], [6.616, 6.325, 19.938], [3.583, 4.926, 18.183], [5.19, 7.62, 19.067], [4.991, 1.468, 19.178], [6.67, 4.575, 23.515], [5.044, 0.945, 17.331], [9.5, 9.171, 16.102], [10.194, 6.696, 14.721], [8.163, 5.467, 15.204], [10.17, 4.574, 23.517], [2.578, 10.347, 13.751], [3.169, 4.575, 23.517], [5.379, 4.408, 15.418], [4.496, 2.574, 14.346], [4.374, 5.365, 15.388], [1.821, 3.649, 15.146], [3.124, 10.034, 19.277], [4.334, 10.234, 14.636], [7.606, 3.187, 17.342], [2.054, 9.343, 18.92], [8.495, 5.814, 17.855], [9.518, 5.63, 15.219], [8.728, 0.339, 14.566], [1.66, 0.765, 16.17], [8.643, 2.436, 17.805], [9.779, 3.066, 18.362], [8.473, 9.913, 15.576], [3.583, 1.372, 12.658], [5.419, 5.778, 17.803], [4.528, 6.496, 14.626]]}, "structure_after_r2SCAN": {"cell_angstrom": [10.5, 10.5, 29.0], "elements": "O Si O O O O Si O O O Si O O Si O O Si Si Si O O Si O O O Si Si O Si O O O Si O O Si Si O O Si O Si O Si O O O O Si Si O O Si O O Si O O Si O O O O O O O Si O O O Si O O O Hf O O O O O Hf O O Hf O O Hf O O O Hf O O O Hf O O O Hf O Hf O O O O O O O O O O O Hf O O Hf Hf Hf O O Hf O O Hf Hf Hf Hf Hf Hf Hf O O O Hf Hf Hf O O O O O O Hf O O Ag B Ag B O O O O B O B B O B O O O", "tags": "010010001011001101110100101100110100100110001000000100100001011101101111112212221112112212212112212111222112122222112122222121222111111121111212111111111111111111", "positions_angstrom": [[7.891, 5.193, 6.622], [9.348, 1.932, 10.742], [6.822, 0.282, 8.351], [1.609, 0.13, 8.302], [1.855, 1.73, 10.567], [0.536, 1.276, 6.18], [8.693, 3.921, 7.286], [8.406, 7.182, 8.323], [4.436, 8.229, 12.281], [0.491, 7.145, 8.215], [8.93, 4.688, 10.372], [7.85, 1.81, 10.157], [2.058, 3.404, 5.672], [9.74, 7.282, 9.262], [9.813, 6.03, 10.332], [7.118, 9.144, 10.238], [4.563, 2.6, 8.56], [3.619, 7.478, 13.481], [3.485, 5.218, 11.77], [7.395, 4.805, 10.863], [5.439, 8.671, 8.055], [9.525, 10.424, 13.149], [3.94, 5.146, 5.533], [1.858, 6.798, 5.942], [3.16, 5.52, 10.233], [4.308, 0.776, 6.232], [6.321, 5.981, 11.11], [9.686, 1.07, 12.041], [6.03, 9.64, 9.205], [7.02, 7.79, 6.149], [5.115, 5.311, 12.015], [2.555, 9.87, 11.747], [7.302, 1.797, 8.618], [9.514, 8.462, 10.333], [4.41, 7.724, 5.787], [0.564, 7.515, 6.619], [8.133, 8.465, 11.253], [9.622, 7.086, 5.991], [4.414, 2.258, 5.483], [3.126, 2.374, 11.319], [8.541, 9.265, 12.578], [1.221, 1.483, 9.104], [6.127, 2.892, 8.658], [3.434, 6.524, 6.269], [2.789, 3.798, 12.064], [3.928, 3.719, 7.606], [5.436, 10.142, 5.874], [4.317, 1.161, 7.823], [8.194, 6.815, 6.742], [3.628, 3.622, 6.017], [8.135, 2.38, 7.334], [2.547, 8.419, 14.228], [0.884, 2.815, 6.601], [3.536, 6.479, 7.879], [10.153, 1.412, 9.438], [1.424, 10.497, 6.68], [8.848, 4.271, 8.846], [2.868, 0.084, 5.944], [5.616, 8.594, 6.438], [9.654, 3.477, 11.166], [0.703, 9.109, 6.361], [7.307, 7.135, 11.716], [2.793, 6.219, 12.837], [4.814, 10.069, 10.222], [10.112, 3.799, 6.512], [4.128, 2.669, 10.1], [3.923, 6.676, 9.4], [1.507, 2.741, 8.117], [5.519, 6.522, 9.783], [0.468, 9.87, 13.649], [3.76, 9.12, 11.039], [3.287, 8.06, 9.913], [1.927, 1.801, 14.732], [4.816, 8.658, 17.036], [10.342, 1.346, 21.686], [8.594, 10.729, 21.399], [10.355, 1.355, 19.59], [6.842, 10.407, 23.211], [8.593, 8.006, 21.207], [8.59, 2.756, 21.2], [5.387, 10.225, 16.066], [3.344, 5.434, 15.972], [6.967, 1.367, 19.548], [5.091, 9.26, 22.788], [7.29, 9.2, 18.716], [9.976, 9.182, 19.048], [1.591, 9.262, 22.792], [1.591, 5.483, 21.402], [3.143, 1.457, 19.411], [5.091, 10.73, 21.396], [8.591, 4.007, 22.786], [4.565, 3.813, 18.566], [8.592, 5.481, 21.399], [10.395, 5.121, 15.696], [8.525, 7.639, 19.093], [3.343, 2.714, 23.155], [3.346, 7.966, 23.164], [1.887, 10.311, 15.879], [6.842, 6.595, 21.69], [1.576, 1.867, 17.116], [7.073, 5.354, 16.466], [7.296, 9.969, 15.94], [5.089, 5.482, 21.4], [6.838, 7.967, 23.159], [6.841, 2.715, 23.153], [3.391, 7.03, 19.274], [1.78, 4.587, 18.368], [5.088, 8.007, 21.204], [4.602, 10.204, 19.043], [5.089, 2.756, 21.199], [10.338, 2.713, 23.158], [1.591, 10.731, 21.399], [3.341, 1.346, 21.684], [1.588, 8.009, 21.209], [1.065, 7.404, 17.207], [8.647, 10.842, 18.938], [8.593, 9.259, 22.79], [1.282, 8.224, 19.06], [3.34, 10.408, 23.212], [1.588, 2.758, 21.202], [5.09, 4.007, 22.785], [10.343, 10.406, 23.215], [10.339, 7.964, 23.168], [10.584, 5.528, 17.615], [10.341, 6.597, 21.693], [1.233, 2.61, 18.855], [1.59, 4.009, 22.788], [6.843, 1.344, 21.684], [3.34, 6.597, 21.692], [0.734, 8.606, 15.36], [10.406, 6.624, 19.516], [8.782, 1.58, 17.442], [6.796, 6.839, 19.643], [3.711, 5.415, 17.958], [5.332, 8.122, 18.841], [5.184, 1.979, 18.841], [6.841, 5.155, 23.213], [5.147, 1.458, 16.997], [9.596, 9.476, 16.104], [10.231, 7.132, 14.496], [8.241, 5.828, 14.948], [10.341, 5.154, 23.215], [2.62, 10.579, 13.642], [3.339, 5.155, 23.215], [5.506, 4.707, 15.284], [4.62, 2.886, 14.19], [4.498, 5.656, 15.236], [1.812, 4.045, 14.675], [3.316, 10.586, 19.002], [4.422, 10.388, 14.429], [7.703, 3.67, 17.211], [2.263, 9.846, 18.696], [8.646, 6.323, 17.567], [9.589, 6.043, 14.971], [8.776, 0.518, 14.453], [1.758, 1.175, 15.945], [8.793, 2.935, 17.57], [9.926, 3.576, 18.106], [8.564, 10.164, 15.521], [3.669, 1.558, 12.584], [5.538, 6.274, 17.559], [4.682, 6.801, 14.511]]}, "run_times": ["melt and quench of 2 cells with the learned potential PET-MAD, 64 runs (162 atoms): 2,825 to 5,617 s each on 4 vCPUs (AMD EPYC, Intel Xeon).", "r²SCAN relaxation, 127 runs (162 atoms): 125 to 1,172 s each on 16 vCPUs (AMD EPYC, Intel Xeon).", "HSE06 single point, 4 runs (162 atoms): 470 to 717 s each on 16 vCPUs (AMD EPYC, Intel Xeon)."]}